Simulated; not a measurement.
{"conductor": "TaC (rock salt)", "space_group": "Fm-3m (225)", "shape": "a free-standing wire along [100]", "atoms_in_the_bare_cut's_repeat": "Ta16C16", "nominal_diameter_nm_at_r²SCAN's_lattice": 1.01, "series": ["The wires of TaC (rock salt) along [100]"], "about": "The ballistic conductance counts the channels that are open along the current, with the atoms at rest. It's the most that this perfect periodic structure could pass, with ideal contacts, and isn't a resistivity: a real line conducts far less once it's longer than a mean free path, and roughness can scatter its surface's states most.", "method": "Plane-wave PAW DFT in VASP, in r²SCAN, PBEsol, RPBE and PBEsol+SOC, at 450 eV, with the datasets C and Ta_pv, about 11 Å of vacuum and no dipole correction. The structure is r²SCAN's, and in PBEsol and RPBE it's scaled evenly to that method's own bulk volume, without being relaxed again. PBEsol+SOC adds spin–orbit coupling to PBEsol's converged potential, without further self-consistency. The self-consistent run, which gives the work function, has a Gaussian smearing of 0.06 eV, and k-points that span 60 Å or more. In its fixed potential we took the bands and their slopes at 43 k-points in r²SCAN, on a mesh that is 3 times as fine near the Fermi level. Our own script then continued each level linearly across its cell of that mesh, found the chemical potential at 300 K, and averaged the number of open channels over the electrons' energies. The bulk's values are calculated likewise, along the same direction. The nominal diameter and cross-section are those of a cylinder that holds the conductor's atoms at the bulk's mean volume for an atom. The excess energy is at 0 K, over as much of the bulk crystal as its atoms make. 1 fΩ m² is 10⁻¹⁵ Ω m², and one quantum is 77.5 µS.", "structure_found_by": "Of the round cuts of about this diameter through the crystal, we took the one that breaks the fewest bonds for its girth and keeps near the formula, by a count of bonds and not by DFT. It keeps r²SCAN's bulk lattice along its axis, in the shortest repeat. PBEsol relaxed all its atoms, both as cut and from a shaken start with no symmetry. The shaken one ended no lower, to within 9 meV, so r²SCAN then relaxed the other. Longer repeats and other packings weren't searched, so it needn't be the lowest form, and a real wire might reconstruct or break up. r²SCAN's relaxation has 0.1 eV of smearing, and k-points that span 80 Å or more. With those it also tried a start with parallel moments and one with mixed signs. No moment of 0.1 μB stayed that lowers the cell by 3 meV, so the final runs start with no spin.", "tests": "Our sums gave free electrons' exact conductance within 1% in one, two and three dimensions, but they can miscount at a node or a small gap, usually upwards, unless the mesh there is very fine. Several metals' bulk conductances are within about 1% of those that a second code, our DFT code, gave by another method, and CoSi's and CuAl2's within 3%. A finer mesh moved most tested bulks' by at most about 1%. In six wires, of Cu, Ru, Mo, NiAl, CoSi and NbAs, a cutoff of 600 eV, 5 Å more vacuum or denser k-points in the self-consistent run moved r²SCAN's conductance by at most 1.3%, its excess energy by 0.2% and its work function by 0.09 eV (2%). Two other settings matter more. ", "lab_check": "The conductance hasn't been checked against measurements. The work functions missed our check, on 24 clean faces of ten elements, in films of 1.5 nm or more, against Derry, Kern and Worth's recommended values (as arXiv:1902.07811 quotes them). On average r²SCAN's were 0.28 eV (5.9%) off, PBEsol's 0.20 eV (4.2%) and RPBE's 0.41 eV (8.7%), mostly too low, where our mark was 5%. Their changes between faces were 38 to 43% off, against a mark of 35%, though about 89% had the right sign.", "results": {"r²SCAN": {"ballistic_conductance_along": {"[100]": {"in_quanta_of_2e2_over_h": 9.93, "per_area_of_the_cross_section_per_fOhm_m2": 0.964, "the_bulk's_per_fOhm_m2": 0.941, "over_the_bulk's": 1.02, "quanta_with_the_chemical_potential_shifted_by_eV": {"-0.2": 8.55, "-0.1": 8.77, "+0.1": 9.97, "+0.2": 9.58}, "conductivity_over_the_bulk's_if_all_states_had_one_lifetime": 0.706}}, "density_of_states_at_the_chemical_potential_per_eV_and_atom_of_the_conductor": 0.32, "the_bulk's_density_of_states": 0.3, "work_function_eV": 3.63, "excess_energy_eV_per_atom": 0.587, "excess_energy_per_nominal_surface_J_m2": 2.13}, "PBEsol": {"lengths_scaled_by": 0.9945, "ballistic_conductance_along": {"[100]": {"in_quanta_of_2e2_over_h": 9.99, "per_area_of_the_cross_section_per_fOhm_m2": 0.981, "the_bulk's_per_fOhm_m2": 0.951, "over_the_bulk's": 1.03, "quanta_with_the_chemical_potential_shifted_by_eV": {"-0.2": 8.75, "-0.1": 9.56, "+0.1": 9.99, "+0.2": 9.85}, "conductivity_over_the_bulk's_if_all_states_had_one_lifetime": 0.701}}, "density_of_states_at_the_chemical_potential_per_eV_and_atom_of_the_conductor": 0.338, "the_bulk's_density_of_states": 0.309, "work_function_eV": 3.76, "excess_energy_eV_per_atom": 0.636, "excess_energy_per_nominal_surface_J_m2": 2.33}, "RPBE": {"lengths_scaled_by": 1.0068, "ballistic_conductance_along": {"[100]": {"in_quanta_of_2e2_over_h": 10.0, "per_area_of_the_cross_section_per_fOhm_m2": 0.957, "the_bulk's_per_fOhm_m2": 0.929, "over_the_bulk's": 1.03, "quanta_with_the_chemical_potential_shifted_by_eV": {"-0.2": 8.77, "-0.1": 9.47, "+0.1": 9.98, "+0.2": 9.59}, "conductivity_over_the_bulk's_if_all_states_had_one_lifetime": 0.701}}, "density_of_states_at_the_chemical_potential_per_eV_and_atom_of_the_conductor": 0.358, "the_bulk's_density_of_states": 0.321, "work_function_eV": 3.55, "excess_energy_eV_per_atom": 0.497, "excess_energy_per_nominal_surface_J_m2": 1.78}, "PBEsol+SOC": {"lengths_scaled_by": 0.9945, "ballistic_conductance_along": {"[100]": {"in_quanta_of_2e2_over_h": 9.83, "per_area_of_the_cross_section_per_fOhm_m2": 0.965, "the_bulk's_per_fOhm_m2": 0.948, "over_the_bulk's": 1.02, "quanta_with_the_chemical_potential_shifted_by_eV": {"-0.2": 7.66, "-0.1": 8.33, "+0.1": 9.99, "+0.2": 9.74}, "conductivity_over_the_bulk's_if_all_states_had_one_lifetime": 0.664}}, "density_of_states_at_the_chemical_potential_per_eV_and_atom_of_the_conductor": 0.355, "the_bulk's_density_of_states": 0.312}}, "agreement_on_the_conductance_per_area": {"[100]": {"range_across_methods_as_percent_of_their_mean": 2, "it_is": "within 3% of the bulk's in at least one method"}}, "inside_the_wire": {"about": "In r²SCAN. The shares of the conductance along [100] weigh each state by its projections on the atoms' spheres, which favour d orbitals.", "a_bond_joins_atoms_of_the_ideal_cut_within_A": 2.68, "percent_of_the_bulk's_bonds_lost": 17, "mean_change_in_a_bond's_length_percent": -1.0, "widest_distance_across_between_nuclei_A": 9.4, "percent_of_atoms_that_lost_a_bond": 75, "percent_of_the_conductance_on_those": 70}, "structure_in_r²SCAN": {"repeat_A": [[4.4671, 0.0, 0.0]], "currents'_directions": {"[100]": [1.0, 0.0, 0.0]}, "atoms_A": [["Ta", 0.0, 3.623, 8.877], ["C", 2.234, 3.486, 8.877], ["Ta", 2.234, 5.125, 10.379], ["C", 0.0, 5.125, 10.515], ["Ta", 2.233, 5.125, 7.375], ["C", 0.0, 5.125, 7.238], ["Ta", 0.0, 6.627, 8.877], ["C", 2.234, 6.764, 8.877], ["Ta", 2.234, 2.092, 10.409], ["C", 0.0, 1.911, 10.518], ["Ta", 2.234, 2.092, 7.344], ["Ta", 0.0, 3.592, 11.909], ["C", 0.0, 1.911, 7.236], ["C", 2.234, 3.483, 12.091], ["Ta", 0.0, 3.592, 5.844], ["C", 2.233, 3.484, 5.663], ["Ta", 0.0, 6.658, 11.909], ["C", 2.234, 6.766, 12.091], ["Ta", 0.0, 6.658, 5.844], ["C", 2.233, 6.767, 5.662], ["Ta", 2.234, 8.158, 10.409], ["C", 0.0, 8.339, 10.518], ["Ta", 2.233, 8.158, 7.344], ["C", 0.0, 8.339, 7.236], ["Ta", 0.0, 0.679, 8.877], ["C", 2.234, 0.445, 8.877], ["Ta", 2.234, 5.125, 13.322], ["C", 0.0, 5.125, 13.557], ["Ta", 2.233, 5.125, 4.431], ["C", 0.0, 5.125, 4.197], ["Ta", 0.0, 9.571, 8.877], ["C", 2.233, 9.805, 8.877]]}, "run_times": ["r²SCAN relaxation of a bulk crystal, in VASP, 2 runs (2 atoms): 13 to 32 s each on 16 vCPUs (AMD EPYC, Intel Xeon).", "r²SCAN bands of a bulk crystal, in VASP (2 atoms): 261 s on 16 vCPUs (Intel Xeon).", "PBEsol relaxation of a bulk crystal, in VASP, 2 runs (2 atoms): 7 to 17 s each on 16 vCPUs (AMD EPYC, Intel Xeon).", "PBEsol bands of a bulk crystal, in VASP (2 atoms): 81 s on 16 vCPUs (Intel Xeon).", "RPBE relaxation of a bulk crystal, in VASP, 2 runs (2 atoms): 14 to 15 s each on 16 vCPUs (AMD EPYC, Intel Xeon).", "RPBE bands of a bulk crystal, in VASP (2 atoms): 110 s on 16 vCPUs (Intel Xeon).", "PBEsol bands with spin–orbit coupling of a bulk crystal, in VASP (2 atoms): 362 s on 16 vCPUs (Intel Xeon).", "PBEsol relaxation of a wire, in VASP, 2 runs (32 atoms): 479 to 810 s each on 32 vCPUs (AMD EPYC).", "r²SCAN relaxation of a wire, in VASP (32 atoms): 937 s on 32 vCPUs (AMD EPYC).", "r²SCAN single point of a wire, in VASP, 2 runs (32 atoms): 895 to 1,177 s each on 32 vCPUs (AMD EPYC).", "r²SCAN bands of a wire, in VASP (32 atoms): 1,721 s on 32 vCPUs (AMD EPYC).", "r²SCAN single point of a bulk crystal, in VASP (2 atoms): 54 s on 16 vCPUs (AMD EPYC).", "PBEsol bands of a wire, in VASP (32 atoms): 1,075 s on 32 vCPUs (AMD EPYC).", "PBEsol single point of a bulk crystal, in VASP (2 atoms): 13 s on 16 vCPUs (Intel Xeon).", "RPBE bands of a wire, in VASP (32 atoms): 1,256 s on 32 vCPUs (AMD EPYC).", "RPBE single point of a bulk crystal, in VASP (2 atoms): 15 s on 16 vCPUs (Intel Xeon).", "PBEsol bands with spin–orbit coupling of a wire, in VASP (32 atoms): 4,801 s on 32 vCPUs (AMD EPYC)."]}